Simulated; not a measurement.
{"formula": "NiRu4Ir", "space_group": "Amm2", "property": "relaxed structure and formation energy", "method": {"name": "r²SCAN", "program": "dft", "known_error": "On alloys and other crystals with few anions or none in our tests, it missed measured formation enthalpies by 0.05 eV per atom and volumes by 1.5% on average. Its competing phases and elements may have used any of our builds. Put on one zero, their energies agreed within 0.13 meV per atom in nine of ten, but about one magnetic run in fifty ended in another state."}, "notes": ["A learned potential took the relaxation's first steps, and DFT finished it. No distortion of lower symmetry was looked for, except any that an order of spins or orbitals brings, so the crystal may be unstable against one.", "The values with spin–orbit coupling rest on a further run, with no atom moved. All the others leave it out.", "The hull is built from a list of measured and predicted phases of these elements, in the same method. Most of those were relaxed by a learned potential and then loosely by DFT, which in a few left the potential's cell as it was.", "In our tests the cohesive energies of 22 transition metals missed by 0.4 eV per atom on average, and a compound carries its elements' errors in proportion.", "The states at the Fermi level are averaged over about 0.1 eV.", "A label such as Ru1 counts that element's sites, in the structure's order.", "The formation energy is relative to ferromagnetic fcc Ni, hcp Ru and fcc Ir.", "Our list of phases has no other structure of this formula, so none was compared."], "structure": {"cell": {"a": 4.234, "b": 2.699, "c": 13.854}, "sites": [["Ni", "2a", 0, 0, 0], ["Ru", "2a", 0, 0, 0.3347], ["Ru", "2a", 0, 0, 0.6651], ["Ru", "2b", 0.5, 0, 0.1064], ["Ru", "2b", 0.5, 0, 0.4483], ["Ir", "2b", 0.5, 0, 0.7784]], "relaxed_in": "r²SCAN", "before_relaxation": {"source": "a calculated one from the Alexandria database", "space_group": "Amm2", "cell": {"a": 4.274, "b": 2.727, "c": 14.014}, "sites": [["Ni", "2a", 0, 0, 0], ["Ru", "2a", 0, 0, 0.3349], ["Ru", "2a", 0, 0, 0.6653], ["Ru", "2b", 0.5, 0, 0.1068], ["Ru", "2b", 0.5, 0, 0.4484], ["Ir", "2b", 0.5, 0, 0.7787]]}}, "values": {"formation_energy_eV_per_atom": 0.029, "energy_above_hull_meV_per_atom": 68, "cohesive_energy_eV_per_atom": 6.13, "band_gap_eV": 0.0, "states_at_fermi_level_per_eV_per_atom": 0.82, "unenhanced_sommerfeld_coefficient_mJ_per_K2_per_mol_of_atoms": 1.92, "density_g_per_cm3": 13.74, "volume_Å3_per_atom": 13.2, "magnetic_order": "none", "formation_energy_with_spin_orbit_eV_per_atom": 0.025, "band_gap_with_spin_orbit_eV": 0.0, "states_at_fermi_level_with_spin_orbit_per_eV_per_atom": 0.83, "dimensions_of_bonding": 3, "is_polar": true, "nearest_neighbours_Å": {"Ru–Ru": 2.57, "Ni–Ru": 2.58, "Ru–Ir": 2.63}, "neighbours": {"Ni": "10 Ru (2 at 2.58, 4 at 2.61 and 4 at 2.66 Å) and 2 Ni at 2.70 Å [anticuboctahedron]", "Ru1": "4 Ir at 2.63 Å, 6 Ru (2 at 2.64, 2 at 2.70 and 2 at 2.71 Å) and 2 Ni at 2.66 Å [anticuboctahedron]", "Ru2": "2 Ir at 2.64 Å, 8 Ru (4 at 2.64, 2 at 2.70 and 2 at 2.71 Å) and 2 Ni at 2.66 Å [anticuboctahedron]", "Ru3": "8 Ru (2 at 2.57, 4 at 2.64 and 2 at 2.70 Å), 2 Ni at 2.58 Å and 2 Ir at 2.74 Å [anticuboctahedron]", "Ru4": "6 Ru (2 at 2.57, 2 at 2.64 and 2 at 2.70 Å), 4 Ni at 2.61 Å and 2 Ir at 2.71 Å [anticuboctahedron]", "Ir": "10 Ru at 2.63 to 2.74 Å and 2 Ir at 2.70 Å [anticuboctahedron]"}, "shortest_distances_of_other_pairs_Å": {"Ni–Ir": 3.73}, "lowest_mixture_of_other_formulas": [{"formula": "Ru3Ir", "space_group": "P6_3/mmc", "share_of_atoms": 0.667, "formation_energy_eV_per_atom": -0.058, "structure_is_from": "the Materials Project"}, {"formula": "Ni", "share_of_atoms": 0.167}, {"formula": "Ru", "share_of_atoms": 0.167}], "energy_above_that_mixture_meV_per_atom": 68}, "notes_on_the_results": {"notes": ["No lower state came from starting with parallel or opposed spins."]}, "run_times": {"relaxation_and_ground_state": ["The learned potential PET-OMat, first guess at the structure, which DFT may not use (6 atoms): 8 s on 4 vCPUs (AMD EPYC).", "r²SCAN single point, 19 runs: from 13 s (6 atoms, 480 k-points, light settings) to 1.7 min (12 atoms, 200 k-points, spin-polarised, light settings) on 4 vCPUs (Intel Xeon), summing to 12 min.", "r²SCAN single point, 2 runs (12 atoms, spin-polarised, light settings): 25 s (200 k-points) and 31 s (240 k-points) on 16 vCPUs (Intel Xeon).", "r²SCAN relaxation (6 atoms, 480 k-points, 6 steps): 31 s on 4 vCPUs (Intel Xeon).", "r²SCAN relaxation (6 atoms, 1,080 k-points, 4 steps): 14 s on 16 vCPUs (Intel Xeon).", "r²SCAN single point with band energies (6 atoms, 560 k-points, bands at 451 k-points): 12 s on 16 vCPUs (Intel Xeon).", "r²SCAN single point with density of states (6 atoms, 288 k-points, 2,304-point k-mesh for the density of states): 42 s on 4 vCPUs (Intel Xeon).", "r²SCAN+SOC single point with density of states (6 atoms, 288 k-points, 2,304-point k-mesh for the density of states): 36 s on 16 vCPUs (Intel Xeon).", "Together these used 83 vCPU-minutes."]}}